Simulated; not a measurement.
{"fragment": "cyclo[C(CCH)CHCH(O)CHCHCH]", "formula": "C8H6O", "face": "Mo(111)", "about": "Part of a network of reactions for the thermal atomic layer deposition of Mo on itself. The slab was cut from the crystal at rev-vdW-DF2's lattice (a = 3.149 Å), and is 9.7 Å thick, with its lowest 50% of atoms held. In rev-vdW-DF2 its surface energy is 8% above that of the lowest face that was tried, (110). In rev-vdW-DF2's tests of this slab with Cl, CO and an adatom, a finer k-mesh than the energies' moved an energy of adsorption by up to 0.03 eV (1.5%), a wider cell (where the site was the same) by 0.010 eV (0.6%), and more held layers by 0.06 eV (3.7%), where the percentages are of those energies' mean size.", "method": "Plane-wave PAW DFT. rev-vdW-DF2 made the structures and vibrations, from starts that learned potentials proposed, and r²SCAN+rVV10, optB88-vdW and RPBE are single points on those structures. optB88-vdW is close kin to rev-vdW-DF2, so their agreement shows little, and RPBE has no dispersion, so it binds large fragments too weakly. A star marks what is adsorbed. Each fragment is alone in its cell on a clean face, where a film that grows is crowded and rough. Energies are electronic, with no zero-point energy unless they say so. The slab is Mo84, with its lowest 42 atoms held, in a cell of 1.20 nm² by 27.5 Å, with a dipole correction. Its k-mesh is 2×2 shifted for structures and 3×3 shifted for energies, which are extrapolated from a Gaussian smearing of 0.2 eV. Each energy had a search for lower electronic states. rev-vdW-DF2's also tested for a magnet, and the other methods have spin only where it found one. Free molecules and solids were relaxed in rev-vdW-DF2 too, in cells and meshes of their own, and each method has one cutoff for them and the slab. Atoms count as bonded within 1.22 times the sum of their covalent radii plus 0.1 Å, and hollows of different stacking aren't told apart. Wavenumbers are with the slab held still, so by the reduced mass the stretch of a bond to one of its atoms is too low, by up to about half where that atom is much the lighter.", "search": "The learned potential PET-MAD relaxed 112 starts, which were made by docking it at random sites. It then tried 96 changes to the lowest. Another learned potential relaxed 144 more starts. DFT relaxed 5 of the proposed structures.", "known_errors": ["Against 9 binding energies of H, O and small molecules on Ru, Rh and Ir, derived from measurements, the mean absolute error was 0.33 eV (29% of the mean size) in rev-vdW-DF2, 0.49 (43%) in r²SCAN+rVV10, 0.33 (29%) in optB88-vdW and 0.29 (25%) in RPBE. In rev-vdW-DF2, all of them were too strong. RPBE's error is mostly that of NH₃ and two alkanes, which it binds too weakly or not at all. In rev-vdW-DF2, 7 differences between them of over 0.2 eV (0.61 on average) were 25% off, and 100% had the right sign. So rev-vdW-DF2 missed our pass mark (0.2 eV and 25%, with differences under 50% off and 85% right in sign). Trends between faces are barely tested. No measured case had a halogen, a precursor or a large ligand, or was on Mo or a compound.", "A random 75 early fragments were searched again, about three times as hard and from another seed. In rev-vdW-DF2 that found a state over 0.1 eV lower (3% of a mean formation energy) in 6 of them, by at most 0.8 eV. The larger ones among them had had about 50 to 65 starts on PET-MAD, where later ones have 112."], "first_starts_that_became_something_else_on_PET-MAD": {"cyclo[C(CCH)CHC(O)CHCHCH]* + H*": 17, "CHCHCHC(CCH)CHCHO*": 5, "cyclo[C(CCH)CHCHCHCHCH]* + O*": 3, "cyclo[C(CCH)CCHCHCH(O)CH]* + H*": 2, "others": 15}, "formation_energy_eV": {"reaction": "8 CH4(g) + H2O(g) → cyclo[C(CCH)CHCH(O)CHCHCH]* + 14 H2(g)", "rev-vdW-DF2": 6.48, "r²SCAN+rVV10": 7.42, "optB88-vdW": 6.65, "RPBE": 9.76, "range": "3.28 eV, 43% of their mean size (0.94 eV without RPBE)", "signs": "agree"}, "in_rev-vdW-DF2": {"bonded": "C to 4 Mo (×2); C to 1 Mo (×4); O to 1 Mo; C to 2 Mo", "bonds_to_the_slab_Å": {"C1–Mo(s)": [2.18, 2.29, 2.31, 2.37], "C3–Mo(s)": [2.25, 2.38, 2.4, 2.66], "C4–Mo(s)": [2.18], "C5–Mo(s)": [2.31], "C7–Mo(s)": [2.4], "C9–Mo(s)": [2.48], "O13–Mo(s)": [1.94], "C14–Mo(s)": [2.28, 2.52]}, "own_bonds_Å": {"C1–C3": 1.46, "C3–C4": 1.49, "C4–C5": 1.44, "C5–C7": 1.42, "C7–C9": 1.41, "C9–C11": 1.52, "C11–O13": 1.42, "C4–C14": 1.46, "C11–C14": 1.52}, "bader_charge_e": -2.46, "bader_charges_e": {"C1": -0.72, "C3": -0.53, "C4": -0.11, "C5": -0.13, "C7": -0.1, "C9": -0.15, "C11": 0.57, "O13": -1.07, "C14": -0.28}, "work_function_eV": {"clean": 4.27, "with_it": 4.04}, "d_band_centre_of_the_bonded_atoms_when_clean_eV": -0.16, "largest_move_of_a_slab_atom_Å": 0.23, "wavenumbers_cm-1": "121 158 177 208 299 307 328 350 370 409 456 474 507 512 581 596 648 709 740 746 797 814 875 905 938 965 994 1016 1050 1079 1099 1124 1199 1236 1271 1300 1316 1400 1428 2517 2656 2825 3006 3056 3080", "poses_and_their_eV_above_it_on_the_structures_mesh": [["C to 4 Mo; C to 3 Mo; C to 2 Mo (×2); C to 1 Mo (×3); O to 2 Mo", -0.01], ["C to 4 Mo (×2); C to 1 Mo (×4); O to 1 Mo; C to 2 Mo", 0.0], ["C to 4 Mo; H to 1 Mo; C to 3 Mo; C to 2 Mo (×2); C to 1 Mo (×3); O to 2 Mo", 0.03], ["C to 4 Mo (×2); H to 1 Mo; C to 2 Mo (×2); C to 1 Mo (×3); O to 2 Mo", 0.13]], "structure_Å": "C1 0.00 0.00 0.63; H2 -0.34 -0.62 1.52; C3 1.36 0.49 0.84; C4 2.20 -0.31 1.77; C5 3.45 0.23 2.22; H6 3.58 1.31 2.33; C7 4.56 -0.65 2.35; H8 5.55 -0.23 2.52; C9 4.42 -2.04 2.13; H10 5.31 -2.68 2.21; C11 3.07 -2.69 2.39; H12 2.86 -2.76 3.48; O13 2.95 -4.01 1.89; C14 2.13 -1.76 1.63; H15 1.12 -2.22 1.46; Mo(s) 1.02 -0.21 -1.43; Mo(s) -1.67 0.36 -0.73; Mo(s) -0.78 -2.15 0.01; Mo(s) 0.13 2.21 0.05; Mo(s) 2.69 1.80 -0.63; Mo(s) 3.59 -0.80 0.16; Mo(s) 2.72 -4.92 0.19; Mo(s) 1.85 -2.68 -0.69"}, "run_times": ["a search for a fragment's poses with the learned potential PET-MAD (99 atoms): 2,981 s on 16 vCPUs (Intel Xeon).", "relaxations with a learned potential, and not DFT (99 atoms): 35 s on one shared H100.", "rev-vdW-DF2 relaxation of a slab, 6 runs (84 to 99 atoms): 71 to 308 s each on 16 vCPUs (AMD EPYC, Intel Xeon).", "rev-vdW-DF2 single point on a slab, with a search for lower electronic states, 4 runs (84 to 99 atoms): 73 to 1,095 s each on 16 vCPUs (AMD EPYC, Intel Xeon).", "r²SCAN+rVV10 single point on a slab, with a search for lower electronic states, 2 runs (84 to 99 atoms): 220 to 832 s each on 16 vCPUs (AMD EPYC, Intel Xeon).", "optB88-vdW single point on a slab, with a search for lower electronic states, 2 runs (84 to 99 atoms): 70 to 348 s each on 16 vCPUs (AMD EPYC, Intel Xeon).", "RPBE single point on a slab, with a search for lower electronic states, 2 runs (84 to 99 atoms): 80 to 82 s each on 16 vCPUs (AMD EPYC, Intel Xeon).", "rev-vdW-DF2 force constants of an adsorbate by finite differences in the DFT code, 3 runs (99 atoms): 964 to 2,295 s each on 16 vCPUs (AMD EPYC, Intel Xeon)."]}